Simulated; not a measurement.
{"material": "amorphous Hf₃₉Al₃₄Si₂₇ oxide", "family": "amorphous high-κ oxides", "design": {"base": "Hf", "second": "Al", "second_percent": 34, "third": "Si", "third_percent": 27, "fourth": null, "fourth_percent": 0, "nitrogen": 0}, "nominal_atomic_percent": {"Al": 12.01, "Hf": 13.78, "O": 64.66, "Si": 9.54}, "method": "One cell of this glass, which learned potentials quenched from the melt and DFT then relaxed. One cell's values scatter about the glass's. Springs kept the hot anions from pairing. So fast a quench leaves more disorder than a real glass has, and the composition may really crystallise or unmix. VASP then calculated the cells in r²SCAN+rVV10 at one k-point, without spin. A cell counts as relaxed if no force is over 0.15 eV/Å. A learned potential proposes how the ions follow a strain or a field, and directions in which it slides are pinned. That can leave one cell's modulus a fifth too high. The moduli are Voigt's averages, an upper bound. Neighbours are counted within 1.32 times the cation's usual distance to its three nearest anions, and their means are over the cations. The mean bond length averages each kind of bond's median. The formation energy is from the elements' crystals and molecules, whose runs had their own cutoff and k-meshes, with no correction. The electrons' responses are plain r²SCAN's. The spectrum is of independent electrons on a finer mesh, with the empty bands raised by HSE06's shift. Tauc's line is fitted where α is 30,000 to 200,000 per cm, and no gap is given where it ends well below the cells' lowest transitions. The index is at 633 nm, from ε∞ in a finite field, with that spectrum's dispersion.", "check_against_measurements": {"summary": "Against measurements on dense films and bulk glasses of oxides and oxynitrides, this method's mean error, and its root-mean-square error in a change, were: density 1% low and 5% (45 cases); Young's modulus 18% low and 21% (29 cases); index 1% high and 3% (34 cases); dielectric constant κ 3% low and 37% (76 cases); Tauc gap 13% low and 23% (31 cases, and 1 with no value). Over amorphous materials of all sorts, they were 1% high and 2% for 50 bond lengths, and 1% high and 13% for 53 coordination numbers. No formation energy or thermal conductivity was compared.", "properties": {"density": {"bar": "met", "least_change_taken_as_resolved": "12%"}, "Young's modulus": {"bar": "missed, with an error in a change of 21% (23% among films), against a bar of 11% and 64% for predicting no change", "least_change_taken_as_resolved": "26%"}, "refractive index": {"bar": "missed, with an error in a change of 4.1% among films, against a bar of 3.5% and 19% for predicting no change", "least_change_taken_as_resolved": "7%"}, "dielectric constant κ": {"bar": "missed, with an error in a change of 37% (45% among films), against a bar of 15% and 90% for predicting no change", "least_change_taken_as_resolved": "57%"}, "Tauc gap": {"bar": "missed, with an error in a change of 23%, against a bar of 9% and 39% for predicting no change", "least_change_taken_as_resolved": "26%"}, "mean bond length": {"bar": "missed, with an error in a change of 2.7% among films, against a bar of 2% and 22% for predicting no change", "least_change_taken_as_resolved": "4%"}, "mean coordination number": {"bar": "missed, with an error in a change of 13% (15% among films), against a bar of 10% and 69% for predicting no change", "least_change_taken_as_resolved": "17%"}}}, "atoms_in_the_cell": {"Al": 12, "Hf": 13, "O": 64, "Si": 10}, "density_g_per_cm3": 5.444, "youngs_modulus_gpa": 124.659, "mean_coordination": 5.057, "mean_bond_length_angstrom": 1.898, "formation_energy_ev_per_atom": -3.293, "bulk_modulus_gpa": 101.607, "shear_modulus_gpa": 48.111, "failures": [], "structure_from_the_learned_potential": {"cubic_cell_side_angstrom": 10.748, "positions_angstrom": {"Al": [[4.935, 8.149, 5.311], [8.645, 2.362, 1.744], [9.776, 4.474, 8.356], [10.237, 7.45, 7.521], [1.45, 7.263, 9.491], [0.229, 5.839, 5.492], [9.333, 6.901, 2.738], [1.964, 7.797, 6.167], [4.293, 7.543, 8.191], [10.691, 8.863, 4.365], [3.507, 5.02, 5.849], [9.508, 9.028, 0.053]], "Hf": [[4.852, 2.359, 4.85], [0.437, 1.476, 4.101], [1.077, 4.897, 0.659], [3.368, 2.201, 0.029], [8.694, 6.454, 10.224], [6.467, 5.566, 4.389], [3.394, 10.117, 9.367], [7.142, 8.887, 8.152], [5.641, 2.486, 8.206], [8.268, 10.115, 3.055], [0.184, 0.889, 0.447], [4.808, 8.575, 2.327], [2.358, 1.631, 7.158]], "O": [[10.43, 5.527, 7.124], [9.066, 10.335, 1.23], [5.605, 7.307, 1.046], [7.498, 5.871, 6.003], [1.413, 2.895, 0.452], [9.732, 5.727, 4.224], [2.18, 10.549, 7.96], [5.106, 9.198, 8.709], [10.072, 10.529, 4.136], [1.255, 7.058, 0.552], [10.323, 7.72, 9.42], [10.315, 5.24, 1.972], [1.663, 9.316, 5.132], [10.258, 1.654, 2.236], [7.198, 5.372, 0.277], [8.93, 8.368, 3.698], [8.605, 7.939, 7.323], [3.814, 3.208, 6.486], [6.271, 3.635, 4.61], [8.597, 3.579, 2.972], [0.332, 3.561, 4.079], [4.059, 1.328, 8.832], [3.063, 8.057, 9.454], [6.145, 4.254, 7.612], [5.311, 5.156, 2.416], [7.429, 0.314, 4.621], [7.975, 8.505, 9.933], [0.804, 1.635, 6.013], [2.898, 8.775, 1.71], [4.031, 3.073, 1.647], [8.216, 5.436, 8.478], [3.419, 0.732, 5.576], [4.003, 9.317, 4.169], [1.92, 3.315, 8.26], [5.769, 7.648, 3.794], [2.588, 5.217, 1.968], [4.809, 6.137, 5.38], [3.633, 4.0, 4.117], [3.675, 8.092, 6.586], [4.784, 0.759, 0.613], [10.191, 5.062, 10.0], [5.894, 1.38, 6.448], [0.023, 7.642, 5.677], [6.031, 6.924, 8.024], [2.048, 5.484, 9.661], [9.466, 2.798, 8.234], [4.909, 1.177, 3.274], [0.522, 9.489, 0.611], [2.025, 0.499, 3.433], [6.237, 9.974, 2.177], [7.755, 10.633, 7.387], [7.202, 1.844, 9.215], [9.227, 2.439, 0.098], [9.785, 0.459, 9.551], [7.174, 1.503, 1.914], [2.172, 0.538, 10.648], [1.996, 6.004, 5.47], [3.552, 5.609, 7.667], [9.251, 7.53, 1.096], [6.094, 9.291, 6.098], [4.145, 3.735, 9.537], [7.59, 6.171, 2.69], [1.263, 7.596, 7.749], [0.55, 8.002, 2.897]], "Si": [[3.822, 4.384, 2.533], [6.425, 6.008, 1.514], [2.938, 4.505, 8.697], [6.832, 0.029, 6.077], [2.815, 10.36, 4.556], [8.837, 1.824, 9.349], [5.724, 0.812, 1.936], [1.351, 8.356, 1.516], [6.932, 5.644, 7.483], [9.933, 4.365, 3.31]]}}, "structure_relaxed_by_dft": {"cubic_cell_side_angstrom": 10.64, "positions_angstrom": {"Al": [[4.892, 8.019, 5.19], [8.452, 2.344, 1.743], [9.68, 4.322, 8.306], [10.223, 7.236, 7.472], [1.491, 7.213, 9.434], [0.2, 5.545, 5.369], [9.257, 6.854, 2.595], [1.944, 7.617, 6.088], [4.251, 7.426, 8.083], [10.519, 8.725, 4.391], [3.488, 4.936, 5.694], [9.421, 9.183, 0.001]], "Hf": [[4.808, 2.292, 4.796], [0.317, 1.473, 4.233], [1.049, 4.902, 0.659], [3.224, 2.253, 10.52], [8.603, 6.611, 9.856], [6.488, 5.508, 4.247], [3.452, 10.008, 9.409], [7.041, 8.767, 8.061], [5.668, 2.475, 8.168], [8.09, 9.917, 3.069], [0.213, 0.982, 0.628], [4.768, 8.605, 2.26], [2.403, 1.531, 7.175]], "O": [[10.325, 5.318, 7.029], [8.934, 10.44, 1.375], [5.457, 7.319, 0.965], [7.426, 5.876, 5.91], [1.341, 2.899, 0.55], [9.515, 5.746, 4.152], [2.235, 10.34, 7.947], [5.116, 9.112, 8.598], [9.891, 10.408, 4.21], [1.226, 7.034, 0.575], [10.355, 7.899, 9.307], [10.17, 5.158, 1.958], [1.598, 9.167, 5.123], [10.135, 1.844, 2.375], [7.115, 5.533, 0.077], [8.82, 8.225, 3.691], [8.489, 7.378, 7.766], [3.673, 3.152, 6.361], [6.2, 3.59, 4.529], [8.374, 3.57, 2.986], [0.167, 3.682, 4.337], [4.078, 1.298, 8.7], [3.106, 7.972, 9.399], [6.013, 4.162, 7.284], [5.283, 5.123, 2.298], [7.268, 0.41, 4.501], [7.85, 8.716, 9.856], [0.788, 1.626, 6.107], [2.849, 8.79, 1.67], [4.005, 3.041, 1.495], [8.052, 5.028, 8.429], [3.406, 0.653, 5.565], [3.91, 9.181, 4.105], [2.124, 3.141, 8.515], [5.821, 7.681, 3.678], [2.558, 5.186, 1.956], [4.763, 6.082, 5.16], [3.612, 3.9, 4.006], [3.655, 7.975, 6.487], [4.555, 0.638, 0.502], [10.165, 5.195, 9.805], [5.87, 1.331, 6.434], [10.594, 7.498, 5.701], [5.976, 6.789, 7.973], [2.207, 5.435, 9.652], [9.586, 2.607, 8.228], [4.74, 1.162, 3.169], [0.472, 9.511, 0.793], [1.89, 0.522, 3.488], [6.194, 10.009, 2.059], [7.857, 10.382, 7.173], [7.219, 1.715, 9.095], [9.181, 2.384, 0.136], [9.7, 0.286, 9.621], [6.828, 1.823, 1.594], [2.065, 0.593, 10.477], [1.961, 5.892, 5.342], [3.564, 5.537, 7.527], [9.142, 7.559, 0.974], [6.066, 9.161, 5.995], [4.361, 3.75, 9.423], [7.519, 6.155, 2.526], [1.355, 7.269, 7.683], [0.524, 7.875, 2.922]], "Si": [[3.816, 4.328, 2.433], [6.343, 6.033, 1.367], [3.081, 4.483, 8.658], [6.792, 0.014, 5.984], [2.735, 10.223, 4.54], [8.832, 1.683, 9.303], [5.541, 0.912, 1.785], [1.308, 8.318, 1.556], [6.89, 5.508, 7.382], [9.719, 4.342, 3.315]]}}, "run_times": ["melt and quench on the learned potential PET-MAD-S 1.6 (with VASP's single points, to correct its pressure), 6 runs (99 to 102 atoms): 6,218 to 6,604 s each on 4 vCPUs (AMD EPYC).", "r²SCAN+rVV10 relaxation in VASP, 6 runs (99 to 102 atoms): 221 to 471 s each on 16 vCPUs (AMD EPYC, Intel Xeon).", "r²SCAN response to a field in VASP, 4 runs (99 to 102 atoms): 772 to 1,928 s each on 16 vCPUs (AMD EPYC, Intel Xeon).", "r²SCAN+rVV10 force constants in VASP, 4 runs (99 to 102 atoms): 394 to 678 s each on 16 vCPUs (AMD EPYC, Intel Xeon).", "r²SCAN+rVV10 elastic constants in VASP, 6 runs (99 to 102 atoms): 694 to 1,423 s each on 16 vCPUs (AMD EPYC, Intel Xeon).", "HSE06 levels in VASP, 4 runs (99 to 102 atoms): 141 to 154 s each on 16 vCPUs (AMD EPYC, Intel Xeon).", "r²SCAN optical spectrum in VASP, 4 runs (99 to 102 atoms): 380 to 671 s each on 16 vCPUs (AMD EPYC, Intel Xeon).", "r²SCAN response to a field in VASP (again, by damped steps, as the Born charges had missed their sum rule) (99 atoms): 1,523 s on 16 vCPUs (AMD EPYC)."]}